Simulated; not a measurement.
{"formula": "Y2Au2In3", "space_group": "C2/m", "property": "orbital make-up of the electronic states", "method": {"name": "r²SCAN, with Löwdin's projections of the states", "program": "our DFT code", "known_error": "In our tests on 61 crystals, our DFT code and VASP agreed within 0.05 eV on a centre and 1 point on a share nine times in ten, but another choice of orbitals often changes a share by 10 to 60% of itself, and typically moves a centre by 0.1 eV, or by 0.3 for an early metal's d and 0.7 for a metal's p."}, "notes": ["Our DFT code projects the states on free atoms' orbitals, made orthogonal by Löwdin's method, and our own script averages over energy, so counts and shares are approximate.", "A shell's centre is the mean energy of the middle 80% of its filled states, over all its element's atoms, and its marks are the means around their 10% and 90% points. Its count includes its share of the bonds, so a formally empty shell has one too.", "Energies are from the Fermi level, and states are counted down to −12 eV, or −17 for Y 4d, In 5s and In 5p. A shell may have gaps between its marks, so its centre is a mean and needn't be a level. Weight in a distant band can pull a mark far out, and the centre too.", "Densities of states are of both spins, and are converged to about 5%, except beside narrow peaks and in dips. Those at the Fermi level are averaged over about 0.1 eV, so beside a steep edge they take in its tail.", "The rest of the states lies in shells that aren't named, such as most elements' outer s, or in no orbital, as between the atoms. Most metals' empty p shells aren't projected on, so their neighbours' counts and shares take in part of that weight.", "The d shell of Y is wide enough to take in part of the neighbours' states, so its weight in the filled states and at the Fermi level can be too high.", "These states are calculated without spin–orbit coupling, which would split Au 5d and In 5p."], "structure": {"cell": {"a": 10.883, "b": 4.379, "c": 7.423, "beta": 113.08}, "sites": [["Y", "4i", 0.3544, 0, 0.2075], ["Au", "4i", 0.3366, 0, 0.7848], ["In", "2a", 0, 0, 0], ["In", "4i", 0.1114, 0, 0.4351]], "relaxed_in": "r²SCAN", "starting_structure": "a calculated one from the Alexandria database"}, "values": {"filled_shells": {"Y 4d": {"electrons_per_atom": 2.0, "centre_eV": -2.27, "lower_mark_eV": -6.2, "upper_mark_eV": -0.3}, "Au 5d": {"electrons_per_atom": 9.5, "centre_eV": -5.23, "lower_mark_eV": -6.0, "upper_mark_eV": -4.3}, "In 5s": {"electrons_per_atom": 1.1, "centre_eV": -6.09, "lower_mark_eV": -8.7, "upper_mark_eV": -1.9}, "In 5p": {"electrons_per_atom": 2.4, "centre_eV": -3.07, "lower_mark_eV": -7.0, "upper_mark_eV": -0.6}}, "states_at_the_fermi_level_per_eV_per_atom": 0.41, "mean_states_per_eV_per_atom_in_ranges_from_the_fermi_level": {"−1.5 to 0 eV": 0.52, "−0.3 to 0 eV": 0.36, "0 to 0.3 eV": 0.45, "0 to 1.5 eV": 0.47}, "shares_at_the_fermi_level_percent": {"Y 4d": 46, "In 5p": 34, "Au 5d": 6, "In 5s": 5, "the rest": 10}, "states_at_the_fermi_level_per_eV_per_atom_of_its_element": {"Y 4d": 0.66, "Au 5d": 0.082, "In 5s": 0.049, "In 5p": 0.33}}, "ground_state": {"method": "r²SCAN", "program": "our DFT code", "energy_above_hull_meV_per_atom": 75, "magnetic_order": "none"}, "notes_on_the_results": {"notes": ["Within 1.5 eV of the Fermi level the density of states, per eV and atom and averaged over about 0.1 eV, is highest (0.74) at −0.55 eV. It stays above half of that from −1.88 to −0.23 eV, which reaches beyond those 1.5 eV. Within 1.5 eV of the Fermi level it is lowest (0.35) at −0.15 eV."]}, "run_times": {"this_property": ["Our DFT code, r²SCAN single point with density of states (7 atoms, 405 k-points, 2,560-point k-mesh for the density of states): 30 s on 16 vCPUs (AMD EPYC)."]}}